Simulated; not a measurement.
{"formula": "MnCo3Al2", "space_group": "P4/mmm", "property": "relaxed structure and formation energy", "method": {"name": "r²SCAN", "program": "dft", "known_error": "On magnetic metals in our tests, it missed measured formation enthalpies by 0.08 eV per atom and volumes by 2% on average. Its competing phases and elements may have used any of our builds. Put on one zero, their energies agreed within 0.13 meV per atom in nine of ten, but about one magnetic run in fifty ended in another state."}, "notes": ["A learned potential took the relaxation's first steps, and DFT finished it. No distortion of lower symmetry was looked for, except any that an order of spins or orbitals brings, so the crystal may be unstable against one.", "The hull is built from a list of measured and predicted phases of these elements, in the same method. Most of those were relaxed by a learned potential and then loosely by DFT, which in a few left the potential's cell as it was.", "In our tests the cohesive energies of 22 transition metals missed by 0.4 eV per atom on average, and a compound carries its elements' errors in proportion.", "The states at the Fermi level are averaged over about 0.1 eV.", "A label such as Co1 counts that element's sites, in the structure's order.", "The formation energy is relative to antiferromagnetic δ-Mn (lower in r²SCAN than its usual form), ferromagnetic fcc Co (lower in r²SCAN than its usual form) and fcc Al.", "r²SCAN puts the magnetic metals Cr, Fe and Co too low in energy beside many of their compounds, so one that has been made can seem unstable, most of all where that element is among its competing phases. In our tests, the formation energies of CoSb, Co₂P, Zr₂Co, HfCo₂, FeGe, FeSi and Cr₃Si lay about 0.1 to 0.2 eV per atom above measured ones, but those of Pt's alloys with Cr or Fe (CrPt₃, FePt, FePt₃ and Fe₃Pt) lay about as far below.", "r²SCAN can give a metal moments that are too large, or that the real one lacks, and can choose the wrong order."], "values": {"formation_energy_eV_per_atom": -0.393, "energy_above_hull_meV_per_atom": 28, "cohesive_energy_eV_per_atom": 4.49, "band_gap_eV": 0.0, "states_at_fermi_level_per_eV_per_atom": 0.34, "unenhanced_sommerfeld_coefficient_mJ_per_K2_per_mol_of_atoms": 0.8, "density_g_per_cm3": 6.87, "volume_Å3_per_atom": 11.5, "magnetic_order": "antiferromagnetic", "kind_of_order_is_decided_in_this_method": true, "net_moment_μB_per_formula_unit": 0.0, "dimensions_of_bonding": 3, "is_polar": false, "nearest_neighbours_Å": {"Co–Al": 2.44, "Mn–Co": 2.47}, "neighbours": {"Mn": "8 Co at 2.47 Å, 2 Al at 2.80 Å and 4 Mn at 2.86 Å", "Co1": "8 Al at 2.48 Å and 6 Co (2 at 2.81 and 4 at 2.86 Å)", "Co2": "4 Al at 2.44 Å, 4 Mn at 2.47 Å and 6 Co (1 at 2.81, 1 at 2.85 and 4 at 2.86 Å)", "Al": "8 Co (4 at 2.44 and 4 at 2.48 Å), 1 Mn at 2.80 Å and 5 Al (4 at 2.86 and 1 at 2.87 Å)"}, "lowest_mixture_of_other_formulas": [{"formula": "CoAl", "space_group": "Pm-3m", "share_of_atoms": 0.667, "formation_energy_eV_per_atom": -0.537, "structure_is_from": "the Materials Project"}, {"formula": "MnCo2", "space_group": "Cmmm", "share_of_atoms": 0.167, "formation_energy_eV_per_atom": -0.151, "structure_is_from": "our own calculations"}, {"formula": "Mn2Co", "space_group": "I4/mmm", "share_of_atoms": 0.167, "formation_energy_eV_per_atom": -0.227, "structure_is_from": "our own calculations"}], "energy_above_that_mixture_meV_per_atom": 28}, "structure": {"cell": {"a": 2.855, "c": 8.466}, "sites": [["Mn", "1a", 0, 0, 0], ["Co", "1d", 0.5, 0.5, 0.5], ["Co", "2h", 0.5, 0.5, 0.168], ["Al", "2g", 0, 0, 0.3308]], "relaxed_in": "r²SCAN", "before_relaxation": {"source": "a calculated one from the Alexandria database", "space_group": "P4/mmm", "cell": {"a": 2.86, "c": 8.537}, "sites": [["Mn", "1a", 0, 0, 0], ["Co", "1d", 0.5, 0.5, 0.5], ["Co", "2h", 0.5, 0.5, 0.164], ["Al", "2g", 0, 0, 0.331]]}}, "notes_on_the_results": {"notes": ["Another structure of this formula, one built by analogy with a form of ScCo₃Al₂, in space group P-3m1, lies 22 meV per atom below the crystal. That structure has a formation energy of −0.415 eV per atom and 11.4 Å³ per atom, and is listed with 12 atoms in its primitive cell. On its own mesh of k-points, that structure's gap is zero in r²SCAN."]}, "run_times": {"relaxation_and_ground_state": ["The learned potential PET-OMat, first guess at the structure, which DFT may not use (6 atoms): 10 s on 4 vCPUs (Intel Xeon).", "r²SCAN single point, 14 runs (spin-polarised): from 5 s (6 atoms, 128 k-points) to 51 s (12 atoms, 288 k-points, light settings) on 4 vCPUs, summing to 4.3 min.", "r²SCAN single point (12 atoms, 288 k-points, spin-polarised, light settings): 6 s on 16 vCPUs (AMD EPYC).", "r²SCAN relaxation, 3 runs (spin-polarised): from 20 s (12 atoms, 324 k-points, 4 steps) to 32 s (12 atoms, 294 k-points, 7 steps) on 4 vCPUs, summing to 81 s.", "r²SCAN single point, 4 runs (spin-polarised, light settings): from 62 s (6 atoms, 432 k-points) to 90 s (12 atoms, 288 k-points) on 4 vCPUs, summing to 4.7 min.", "r²SCAN single point with band energies (12 atoms, 576 k-points, bands at 175 k-points, spin-polarised): 20 s on 16 vCPUs (AMD EPYC).", "Together these used 49 vCPU-minutes."]}}